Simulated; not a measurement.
{"formula": "YSc2", "space_group": "C2/m", "property": "surface energy and work function", "of": {"face": "(0 0 1)", "termination": "Y, with Sc at 0.50 Å beneath it as cut"}, "method": {"name": "r²SCAN on a slab", "program": "dft", "known_error": "In our r²SCAN tests on four faces of Fe and Ni, work functions were 0.25 to 1.0 eV too low, and Fe's mean surface energy matched measurement; other magnets' are untested."}, "notes": ["The slab was started in the crystal's magnetic order, and no other was tried at the face.", "The surface stress is rough: in our test on one face of a metal, it went from 0.8 to 1.9 N/m with the mesh and the thickness.", "The cut breaks 18.8 Y–Sc (3.45 Å), 9.4 Y–Y (3.57 Å) and 4.7 Sc–Sc (3.63 Å) bonds per nm², for the two new faces together.", "The slab is bare and stoichiometric. A learned potential (PET-OMat) chose its cut and starting positions, from which r²SCAN relaxed it. A reconstruction may have been missed, and no other thickness was tried.", "The remaining notes are on the crystal's structure and ground state.", "r²SCAN can give a metal moments that are too large, or that the real one lacks, and can choose the wrong order."], "caution": "Some of these results are doubtful; see the notes after them.", "values": {"surface_energy_J_per_m2": 1.1, "work_function_eV": 3.15, "tensile_surface_stress_averaged_over_directions_N_per_m": 0.5, "outer_atoms_move_out_from_slab_middle_A": {"Y": -0.06}}, "structure": {"cell": {"a": 12.384, "b": 3.439, "c": 8.072, "beta": 104.71}, "sites": [["Y", "4i", 0.1854, 0, 0.143], ["Sc", "4i", 0.1338, 0, 0.5276], ["Sc", "4i", 0.4688, 0, 0.2076]], "relaxed_in": "r²SCAN", "starting_structure": "a calculated one from the Alexandria database", "slab": {"atoms": 24, "thickness_A": 15.6, "surface_cell": {"a": 3.44, "b": 12.38, "gamma": 90.0}}}, "ground_state": {"method": "r²SCAN", "program": "dft", "energy_above_hull_meV_per_atom": 38, "magnetic_order": "antiferromagnetic"}, "notes_on_the_results": {"notes": ["The final run, on a finer mesh than the relaxation's, leaves forces of up to 0.13 eV/Å, so the moves are rough."]}, "run_times": {"this_property": ["The learned potential PET-OMat, first guess at the structure, which DFT may not use (12 atoms): 9 s on 4 vCPUs (AMD EPYC).", "The learned potential PET-OMat, screening and relaxations of candidate slabs, 3 runs (at most 96 atoms): from 21 s (1 face) to 4.0 min (14 faces) on 16 vCPUs (AMD EPYC), summing to 4.9 min.", "r²SCAN relaxation in a fixed cell, 4 runs (spin-polarised, cell with vacuum): from 73 s (12 atoms, 55 k-points, 5 steps) to 4.2 min (24 atoms, 33 k-points, 7 steps) on 16 vCPUs, summing to 9.2 min.", "r²SCAN single point, 7 runs (spin-polarised): from 35 s (12 atoms, 672 k-points) to 6.7 min (24 atoms, 64 k-points, cell with vacuum) on 16 vCPUs, summing to 19 min.", "Together these used 9.0 vCPU-hours.", "These runs were for 4 cuts of its faces together."]}}